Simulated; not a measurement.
{"subject": "Diffusion of one Mo adatom on W(110) under 1.5% of biaxial tension", "series": ["Adatoms on W(110) under 1.5% of biaxial tension, in which the adatom changes", "Mo adatoms on W(110), under strain, in which the biaxial strain changes"], "substrate": "The cell has W₆₄ and one adatom, in 11.12 × 11.12 Å at 109°, and is 22.2 Å high. It was cut from the bcc crystal (a = 3.162 Å in r²SCAN+rVV10), with close-packed rows along x, and its lowest 32 atoms are held. The clean slab was relaxed in each semilocal method, also from one random shake, which found nothing lower by over 0.02 eV. No other reconstruction was tried, whatever the real face does.", "method": {"r²SCAN+rVV10": "Plane-wave PAW in the DFT code, with a cutoff of 450 eV (the middle of a smooth one), 3 × 3 k-points centred on Γ, Gaussian smearing of 0.15 eV extrapolated to zero, and a dipole correction. Sites and saddles were run without spin, unless a test of each found a lower magnetic state. Each site and saddle is converged to 0.03 eV/Å on DFT's own forces, and each saddle's DFT curvature along its path is negative or nearly zero, unless a doubt says otherwise. Forces had an SCF tolerance of 1e-6 eV an atom, which is looser than the default. Each energy had the default, and the program's search for lower electronic states.", "PBEsol": "Converged in the same way at its own lattice constant (-0.2%), with a cutoff of 420 eV. Its points began at r²SCAN+rVV10's, and it had no search of its own for other sites or paths.", "RPBE": "Converged in the same way at its own lattice constant (+1.1%), with a cutoff of 420 eV. Its points began at r²SCAN+rVV10's, and it had no search of its own for other sites or paths.", "search": "The learned potential PET-MAD-S v1.6.0 and then PET-OMat-S v1.0.0, corrected to this case's 10 r²SCAN+rVV10 points, proposed the structures. From 6 unlike places it found 1 site and traced 2 paths between sites, and 2 exchanges with one surface atom, of which DFT followed the lowest if it came within about 0.6 eV of the hops. Every energy here is DFT's, but which sites a saddle joins, and the stability of each point in other directions, rest on that corrected potential. An exchange that DFT didn't follow can still end far below the adatom's lowest site.", "left_out": "The energies have no zero-point or thermal part, and no spin–orbit coupling. The cell is neutral, and the surface has no defects but those named."}, "known_errors": ["No measurement on a strained, capped, alloyed or partly covered metal was compared. Against 87 measured barriers on flat faces, mostly of metals, r²SCAN+rVV10's median error is 26% (0.08 eV), more often too high than too low, which misses our mark of 20%. Between cases that share an adatom or a substrate and differ by over 0.1 eV, it has the right order in 169 of 186 pairs, with a mean error of 47% of the mean difference. The measurements have errors too, and those of different laboratories sometimes differ severalfold. On the 67 that all three have, the median errors are 25% in r²SCAN+rVV10, 26% in PBEsol and 19% in RPBE.", "Against 26 measured adsorption energies of metal atoms, nearly all on metals, r²SCAN+rVV10's median error is 26% (0.53 eV; always guessing the measured median gives 15%), and it binds too strongly in 21. That misses our mark of 10%.", "A harder search from other starts, begun on another potential, was made for 24 random cases of this sort. It changed none of 31 barriers by over 0.03 eV, and 2 more had a value in only one of the searches. Rearranged structures are only met by chance, and it met one over 0.1 eV below the usual search's lowest in 1 of those cases. In one its lowest site was 1.6 eV (20%) higher.", "In 15 random cases on flat metals, two more layers with a finer k-mesh and more vacuum changed barriers by a mean of 0.01 eV (2% of their mean size) and at most 0.03 eV, and adsorption energies by a mean of 0.04 eV (1% or less of their mean size) and at most 0.14 eV. In 1 case the larger cell gave no barrier. In one more the two cells' lowest sites were unlike structures, 2.8 eV apart.", "In 11 random cases on flat metals, a wider cell changed barriers by a mean of 0.01 eV (3% of their mean size) and at most 0.07 eV, and adsorption energies by a mean of 0.04 eV (1% of their mean size) and at most 0.11 eV. In one more the two cells' lowest sites were unlike structures, 1.1 eV apart."], "meanings": "An adsorption energy is from the clean slab and the free atom, and is negative where the atom binds. A barrier for hopping is the highest saddle on the lowest route that was found from the adatom's lowest site to a copy of it, less that site's energy. A structure counts as rearranged, and not as a site, if an atom of the slab has left its place, or if the adatom lies over 2 Å below where it would touch the slab from above (by covalent radii).", "energies_eV": {"barrier for hopping, in the easiest direction": {"r²SCAN+rVV10": 0.832, "PBEsol": 0.833, "RPBE": 0.794}, "adsorption energy": {"r²SCAN+rVV10": -5.402, "PBEsol": -6.393, "RPBE": -5.214}}, "agreement_between_methods": ["The barrier for hopping spans 0.039 eV among these 3 methods, or 5% of their mean size.", "The adsorption energy spans 1.179 eV among these 3 methods, or 21% of their mean size.", "They agree on the sign of each energy that more than one of them gives."], "rates_per_second": {"about": "At 25, 100, 250 and 400 °C, for crossing one copy of that saddle from the site that its barrier counts from, by transition-state theory with no tunnelling or recrossing. Every method takes r²SCAN+rVV10's prefactors, which treat the adatom alone, on a held slab, as a quantum harmonic oscillator. The prefactors haven't been checked against measurements, and an error of 0.1 eV in a barrier changes a rate 49-fold at 25 °C and 5.6-fold at 400 °C.", "hopping, in the easiest direction": {"prefactor": "1.9e12, 1.9e12, 1.9e12, 1.9e12 (from vibrations of 1.8, 4.6 and 7.5 THz at the site, and 4.3 and 7.5 THz across the saddle)", "r²SCAN+rVV10": "1.6e-2, 1.1e1, 1.8e4, 1.1e6", "PBEsol": "1.6e-2, 1.1e1, 1.8e4, 1.1e6", "RPBE": "7.2e-2, 3.6e1, 4.3e4, 2.2e6", "fastest_over_slowest": "4.6, 3.4, 2.4, 2"}}, "routes_in_r²SCAN+rVV10": {"barrier for hopping, in the easiest direction": "Routes of this height span the whole plane. On the corrected potential one of them has 1 move, of 2.8 Å, and advances by (0.9, -2.6) Å."}, "sites_and_saddles_in_r²SCAN+rVV10": {"lowest site": {"place": "a long bridge (the lattice's own site)", "nearest_neighbours_A": "2 W at 2.44, 1 W at 2.80, 1 W at 2.81", "height_over_the_clean_slab's_outermost_atom_A": 1.81, "most_displaced_atom_of_the_slab": "W, by 0.11 Å", "adatom's_Bader_charge_e": -0.11, "adatom's_Hirshfeld_moment_muB": 0.0, "change_in_the_work_function_eV": -0.5, "atoms_around_the_adatom_A": "Mo 0.00 0.00 0.00; W 0.95 1.33 -1.81; W -0.94 -1.34 -1.81; W -1.81 1.28 -1.72; W 1.81 -1.28 -1.72; W 0.00 0.00 -3.97"}, "saddle of the hop": {"energy_over_the_lowest_site_eV": 0.832, "place": "a short bridge", "nearest_neighbours_A": "2 W at 2.38", "height_over_the_clean_slab's_outermost_atom_A": 1.87, "most_displaced_atom_of_the_slab": "W, by 0.10 Å", "adatom's_Bader_charge_e": -0.04, "adatom's_Hirshfeld_moment_muB": 0.0, "change_in_the_work_function_eV": -0.45, "adatom's_rough_share_of_the_motion_along_the_path": 0.94, "atoms_around_the_adatom_A": "Mo 0.00 0.00 0.00; W 1.47 0.02 -1.88; W -1.47 -0.02 -1.88; W -0.45 -2.56 -1.80; W 0.45 2.56 -1.80; W 2.33 -2.61 -1.83; W -2.33 2.61 -1.83"}}, "clean_surface": {"work_function_eV": {"r²SCAN+rVV10": 4.92, "PBEsol": 4.86, "RPBE": 4.61}, "top_layer's_d_band_centre_from_the_Fermi_level_eV": {"r²SCAN+rVV10": {"W": 0.03}}}, "free_atom": {"moment_muB": {"r²SCAN+rVV10": 6.0, "PBEsol": 6.0, "RPBE": 6.0}}, "run_times": ["r²SCAN+rVV10 relaxation of a bulk metal in the DFT code (1 atoms): 9 s on 8 vCPUs (AMD EPYC).", "r²SCAN+rVV10 relaxation of a clean slab (64 atoms): 472 s on 16 vCPUs (AMD EPYC).", "search for sites and paths on the learned potential PET-MAD-S v1.6.0 (65 atoms): 178 s on 8 vCPUs (AMD EPYC).", "r²SCAN+rVV10 single points that steer the search in the DFT code, 3 runs (65 atoms): 74 to 295 s each on 16 vCPUs (AMD EPYC, Intel Xeon).", "search for sites and paths on the learned potential PET-OMat-S v1.0.0, corrected to the DFT points so far, 3 runs (65 atoms): 95 to 209 s each on 8 vCPUs (AMD EPYC).", "r²SCAN+rVV10 points that settle a minimum, and its search for lower states, in the DFT code (65 atoms): 716 s on 16 vCPUs (Intel Xeon).", "r²SCAN+rVV10 points that settle a saddle, and its search for lower states, in the DFT code (65 atoms): 949 s on 16 vCPUs (Intel Xeon).", "r²SCAN+rVV10 single point of a clean slab, with the search for lower states, in the DFT code (64 atoms): 1,197 s on 16 vCPUs (AMD EPYC).", "r²SCAN+rVV10 states of a free atom in the DFT code (1 atoms): 25 s on 8 vCPUs (AMD EPYC).", "r²SCAN+rVV10 single points for the adatom's vibrations in the DFT code, 2 runs (65 atoms): 257 to 278 s each on 16 vCPUs (AMD EPYC).", "PBEsol relaxation of a bulk metal in the DFT code (1 atoms): 8 s on 8 vCPUs (AMD EPYC).", "PBEsol relaxation of a clean slab, 2 runs (64 atoms): 21 to 381 s each on 16 vCPUs (AMD EPYC, Intel Xeon).", "PBEsol single point of a clean slab, with the search for lower states, in the DFT code (64 atoms): 325 s on 16 vCPUs (AMD EPYC).", "PBEsol states of a free atom in the DFT code (1 atoms): 10 s on 8 vCPUs (AMD EPYC).", "PBEsol points that settle a minimum, and its search for lower states, in the DFT code (65 atoms): 180 s on 16 vCPUs (AMD EPYC 9R45).", "PBEsol points that settle a saddle, and its search for lower states, in the DFT code (65 atoms): 235 s on 16 vCPUs (AMD EPYC).", "RPBE relaxation of a bulk metal in the DFT code (1 atoms): 7 s on 8 vCPUs (AMD EPYC).", "RPBE relaxation of a clean slab, 2 runs (64 atoms): 24 to 1,897 s each on 16 vCPUs (AMD EPYC, Intel Xeon).", "RPBE single point of a clean slab, with the search for lower states, in the DFT code (64 atoms): 338 s on 16 vCPUs (Intel Xeon 6975P-C).", "RPBE states of a free atom in the DFT code (1 atoms): 9 s on 8 vCPUs (AMD EPYC).", "RPBE points that settle a minimum, and its search for lower states, in the DFT code (65 atoms): 511 s on 16 vCPUs (AMD EPYC).", "RPBE points that settle a saddle, and its search for lower states, in the DFT code (65 atoms): 295 s on 16 vCPUs (Intel Xeon)."]}